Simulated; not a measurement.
{"formula": "RaZn2As2", "space_group": "I4/mmm", "property": "relaxed structure and formation energy", "method": {"name": "r²SCAN", "program": "dft", "known_error": "On compounds other than oxides and halides in our tests, it missed measured formation enthalpies by 0.06 eV per atom and volumes by 1.6% on average."}, "notes": ["A learned potential took the relaxation's first steps, and DFT finished it. No distortion of lower symmetry was looked for, except any that an order of spins or orbitals brings, so the crystal may be unstable against one.", "The values with spin–orbit coupling rest on a further run, with no atom moved. All the others leave it out.", "The hull is built from a list of measured and predicted phases of these elements, in the same method. Most of those were relaxed by a learned potential and then loosely by DFT, which in a few left the potential's cell as it was.", "The formation energy is relative to bcc Ra, hcp Zn and black As (not its usual form).", "Nearly all the compounds of Ra from which the hull is built are copies of like elements' compounds, so a missing competing phase is likelier than usual.", "Radium has no stable isotope, so this crystal is radioactive."], "caution": "Some of these results are doubtful; see the notes after them.", "structure": {"cell": {"a": 4.159, "c": 13.859}, "sites": [["Ra", "2a", 0, 0, 0], ["Zn", "4d", 0, 0.5, 0.25], ["As", "4e", 0, 0, 0.3583]], "relaxed_in": "r²SCAN", "before_relaxation": {"source": "a guess, made by putting other elements into another crystal's structure, with its cell estimated from like compounds, by learned potentials and a fit to DFT's volumes", "space_group": "I4/mmm", "cell": {"a": 4.177, "c": 13.99}, "sites": [["Ra", "2a", 0, 0, 0], ["Zn", "4d", 0, 0.5, 0.25], ["As", "4e", 0, 0, 0.3554]]}}, "values": {"formation_energy_eV_per_atom": -0.769, "energy_above_hull_meV_per_atom": 7, "cohesive_energy_eV_per_atom": 2.8, "band_gap_eV": 0.16, "gap_is_direct": false, "least_direct_gap_eV": 0.61, "density_g_per_cm3": 7.02, "volume_Å3_per_atom": 23.97, "magnetic_order": "none", "formation_energy_with_spin_orbit_eV_per_atom": -0.769, "band_gap_with_spin_orbit_eV": 0.07, "least_direct_gap_with_spin_orbit_eV": 0.52, "dimensions_of_bonding": 3, "is_polar": false, "nearest_neighbours_Å": {"Zn–As": 2.56, "Ra–As": 3.54}, "neighbours": {"Ra": "8 As at 3.54 Å [RaAs₈ cube]", "Zn": "4 As at 2.56 Å and 4 Zn at 2.94 Å [ZnAs₄ tetrahedron]", "As": "4 Zn at 2.56 Å and 4 Ra at 3.54 Å"}, "lowest_mixture_of_other_formulas": [{"formula": "Ra2Zn2As3", "space_group": "C2/m", "share_of_atoms": 0.688, "formation_energy_eV_per_atom": -0.85, "structure_is_by_analogy": true}, {"formula": "Zn3As2", "space_group": "I4_1/acd", "share_of_atoms": 0.263, "formation_energy_eV_per_atom": -0.221, "structure_is_from": "the Materials Project"}, {"formula": "RaZn13", "space_group": "Fm-3c", "share_of_atoms": 0.049, "formation_energy_eV_per_atom": -0.175, "structure_is_by_analogy": true}], "energy_above_that_mixture_meV_per_atom": -118}, "notes_on_the_results": {"notes": ["With a gap as narrow as this crystal's, r²SCAN can put the wrong valley lowest, as it does in Ge.", "Through its 8 As, Ra shares faces with 4 Ra, edges with 4 Ra and 8 Zn, and corners with 16 Zn. Through its 4 As, Zn shares edges with 4 Ra and 4 Zn, and corners with 8 Ra and 4 Zn (Zn–As–Zn 108°).", "The crystal lies 7 meV per atom above another structure of this formula, one built by analogy with a form of BaZn₂As₂, in space group Pnma. That structure has a formation energy of −0.776 eV per atom and 24.0 Å³ per atom, and is listed with 20 atoms in its primitive cell. On its own mesh of k-points, that structure's gap is 0.6 eV in r²SCAN (a full calculation, which looks between those k-points, may find it up to 1 eV narrower, or closed).", "The relaxed crystal is itself among the listed phases, one built by analogy with a form of BaZn₂As₂.", "No moments survive from a start with parallel spins.", "The band gap is indirect, from Γ to the zone-boundary point k = (0, 0, 1). The least direct gap lies at a point near k = (0, 0, 0.78). Here k is in the reciprocal axes of the conventional cell.", "In r²SCAN, a gap as narrow as this crystal's is often half the real one, or less."]}, "run_times": {"relaxation_and_ground_state": ["The learned potential PET-MAD, first guess at the structure, which DFT may not use (5 atoms): 9 s on 4 vCPUs (Intel Xeon).", "r²SCAN single point, 6 runs (5 atoms): from 8 s (100 k-points, light settings) to 23 s (512 k-points) on 4 vCPUs (Intel Xeon), summing to 95 s.", "r²SCAN relaxation (5 atoms, 147 k-points, 4 steps): 49 s on 4 vCPUs (Intel Xeon).", "r²SCAN single point with band energies, 2 runs (5 atoms, 243 k-points): 20 s (bands at 12 k-points) and 28 s (bands at 111 k-points) on 4 vCPUs (Intel Xeon).", "r²SCAN+SOC single point with band energies (5 atoms, 100 k-points, bands at 11 k-points): 51 s on 4 vCPUs (Intel Xeon).", "Together these used 17 vCPU-minutes."]}}